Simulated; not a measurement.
{"formula": "La8Ge5P", "space_group": "I-4", "property": "relaxed structure and formation energy", "method": {"name": "r²SCAN", "program": "dft", "known_error": "On alloys and other crystals with few anions or none in our tests, it missed measured formation enthalpies by 0.05 eV per atom and volumes by 1.5% on average. Its competing phases and elements may have used any of our builds. Put on one zero, their energies agreed within 0.13 meV per atom in nine of ten, but about one magnetic run in fifty ended in another state."}, "notes": ["A learned potential took the relaxation's first steps, and DFT finished it. No distortion of lower symmetry was looked for, except any that an order of spins or orbitals brings, so the crystal may be unstable against one.", "The hull is built from a list of measured and predicted phases of these elements, in the same method. Most of those were relaxed by a learned potential and then loosely by DFT, which in a few left the potential's cell as it was.", "The states at the Fermi level are averaged over about 0.1 eV.", "A label such as La1 counts that element's sites, in the structure's order.", "The formation energy is relative to double hcp La, diamond Ge and black P (measured enthalpies usually start from red P or else from white P, which lies higher).", "Our list of phases has no other structure of this formula, so none was compared."], "values": {"formation_energy_eV_per_atom": -1.062, "energy_above_hull_meV_per_atom": 13, "cohesive_energy_eV_per_atom": 4.94, "band_gap_eV": 0.0, "states_at_fermi_level_per_eV_per_atom": 0.78, "unenhanced_sommerfeld_coefficient_mJ_per_K2_per_mol_of_atoms": 1.83, "density_g_per_cm3": 6.15, "volume_Å3_per_atom": 29.04, "magnetic_order": "none", "dimensions_of_bonding": 3, "is_polar": false, "nearest_neighbours_Å": {"La–P": 3.02, "La–Ge": 3.06}, "neighbours": {"La1": "5 Ge at 3.06 to 3.42 Å, 1 P at 3.41 Å and 5 La at 3.63 to 4.06 Å", "La2": "1 P at 3.02 Å, 5 Ge at 3.07 to 3.44 Å and 5 La at 3.63 to 4.06 Å", "Ge1": "8 La (4 at 3.07 and 4 at 3.43 Å)", "Ge2": "8 La at 3.06 to 3.44 Å", "P": "8 La (4 at 3.02 and 4 at 3.41 Å)"}, "lowest_mixture_of_other_formulas": [{"formula": "La4Ge3", "space_group": "I-43d", "share_of_atoms": 0.811, "formation_energy_eV_per_atom": -0.974, "structure_is_by_analogy": true}, {"formula": "La6P5", "space_group": "C2/m", "share_of_atoms": 0.157, "formation_energy_eV_per_atom": -1.673, "structure_is_from": "Alexandria"}, {"formula": "La7Ge3", "space_group": "P6_3mc", "share_of_atoms": 0.032, "formation_energy_eV_per_atom": -0.696, "structure_is_from": "Alexandria"}], "energy_above_that_mixture_meV_per_atom": 13}, "structure": {"cell": {"a": 9.333, "c": 9.336}, "sites": [["La", "8g", 0.0662, 0.3164, 0.9408], ["La", "8g", 0.0668, 0.1883, 0.3078], ["Ge", "2a", 0, 0, 0], ["Ge", "8g", 0.1254, 0.249, 0.6251], ["P", "2c", 0, 0.5, 0.25]], "relaxed_in": "r²SCAN", "before_relaxation": {"source": "a calculated one from the Alexandria database", "space_group": "I-4", "cell": {"a": 9.312, "c": 9.313}, "sites": [["La", "8g", 0.0671, 0.3181, 0.9425], ["La", "8g", 0.0675, 0.1884, 0.3063], ["Ge", "2a", 0, 0, 0], ["Ge", "8g", 0.1249, 0.249, 0.6253], ["P", "2c", 0, 0.5, 0.25]]}}, "notes_on_the_results": {"notes": ["The relaxed crystal is itself among the listed phases, one from Alexandria.", "No lower state came from starting with parallel spins."]}, "run_times": {"relaxation_and_ground_state": ["The learned potential PET-MAD, first guess at the structure, which DFT may not use (14 atoms): 9 s on 4 vCPUs (Intel Xeon).", "r²SCAN single point, 2 runs (14 atoms): 29 s (108 k-points, light settings) and 42 s (3×3×3 k-mesh, spin-polarised) on 4 vCPUs (AMD EPYC).", "r²SCAN single point, 3 runs (14 atoms): from 16 s to 25 s (both of those: 108 k-points, spin-polarised, light settings) on 16 vCPUs (AMD EPYC), summing to 63 s.", "r²SCAN relaxation (14 atoms, 96 k-points, 5 steps): 21 s on 16 vCPUs (AMD EPYC).", "r²SCAN single point with band energies (14 atoms, 108 k-points, bands at 89 k-points): 32 s on 16 vCPUs (AMD EPYC).", "Together these used 36 vCPU-minutes."]}}